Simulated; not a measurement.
{"formula": "BaZnB2O5", "space_group": "C2", "property": "elastic stiffness", "method": {"name": "r²SCAN, from the stresses under strains of about 1% with the atoms relaxed, at 0 K", "program": "dft", "known_error": "In our tests of r²SCAN on semiconductors and insulators without moments, the bulk modulus was typically 6% from the measured one (167 crystals), and the shear modulus 4%, mostly too high (57)."}, "notes": ["The constants are the independent ones, in Voigt's notation, with x along a and y in the plane of a and b.", "The first three moduli are a polycrystal's, as Hill's means of Reuss's and Voigt's bounds, and they give the sound speeds and the Debye temperature. The hydrostatic bulk modulus is a single crystal's, in the limit of zero pressure. The minimum conductivity is Cahill's estimate of what vibrations alone would carry in the same solid fully disordered, at high temperature, and isn't the crystal's.", "An elastically stable crystal can still have unstable vibrations.", "The remaining notes are on the crystal's structure and ground state.", "The gap in r²SCAN is typically 20 to 30% too narrow, by our tests."], "caution": "Some of these results are doubtful; see the notes after them.", "structure": {"cell": {"a": 6.281, "b": 9.171, "c": 4.164, "beta": 99}, "sites": [["Ba", "2a", 0, 0, 0], ["Zn", "2b", 0, 0.4027, 0.5], ["B", "4c", 0.1725, 0.6915, 0.3748], ["O", "2b", 0, 0.7593, 0.5], ["O", "4c", 0.1999, 0.2776, 0.7821], ["O", "4c", 0.2122, 0.5465, 0.4103]], "relaxed_in": "r²SCAN", "starting_structure": "a calculated one, made by putting other elements into a structure from the Materials Project or the Crystallography Open Database and relaxing it with the learned potential PET-OMat"}, "values": {"bulk_modulus_GPa": 61.0, "shear_modulus_GPa": 24.9, "young_modulus_GPa": 65.8, "poisson_ratio": 0.32, "elastically_stable": true, "elastic_constants_GPa": {"C11": 130, "C12": 39.7, "C13": 53.6, "C22": 160, "C23": 33.8, "C33": 59.5, "C44": 13.6, "C55": 28.7, "C66": 33.1, "C15": -23.4, "C25": 1.5, "C35": 1.0, "C46": -1.9}, "density_g_per_cm3": 4.27, "hydrostatic_bulk_modulus_GPa": 55.0, "bulk_modulus_bounds_GPa": [55.0, 67.1], "shear_modulus_bounds_GPa": [19.9, 29.9], "universal_anisotropy_index": 2.7, "bulk_over_shear_modulus": 2.45, "young_moduli_along_x_y_z_GPa": [59.9, 140, 31.4], "linear_compressibilities_along_x_y_z_per_TPa": [0.9, 3.0, 14.3], "longitudinal_sound_speed_km_per_s": 4.7, "transverse_sound_speed_km_per_s": 2.42, "mean_sound_speed_km_per_s": 2.71, "debye_temperature_K": 341, "minimum_lattice_thermal_conductivity_W_per_m_K": 0.95}, "ground_state": {"method": "r²SCAN", "program": "dft", "energy_above_hull_meV_per_atom": 9, "magnetic_order": "none"}, "notes_on_the_results": {"notes": ["The crystal is so anisotropic that its polycrystal's shear modulus, and what follows from that, is only a rough guide."]}, "run_times": {"this_property": ["r²SCAN relaxation in a fixed cell for the elastic constants, 6 runs (9 atoms, 200 k-points): from 16 s to 47 s (both of those: 5 steps) on 4 vCPUs, summing to 2.8 min.", "r²SCAN relaxation in a fixed cell for the elastic constants, 2 runs (9 atoms, 200 k-points, 5 steps): 6 to 45 s each on 16 vCPUs.", "r²SCAN relaxation in a fixed cell for the elastic constants (9 atoms, 200 k-points, 5 steps): 4 s on one H100 GPU.", "Together these used 25 vCPU-minutes and 4 s of an H100."]}}